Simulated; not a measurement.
{"formula": "TmRuSi", "space_group": "Pnma", "property": "Raman spectrum", "method": {"name": "harmonic modes at Γ, from force constants by perturbation theory in r²SCAN", "program": "Our DFT code, with our own scripts for the modes and their symmetries", "known_error": "In our tests on 8 metals, half of 23 measured Raman lines were met within 2.1%, but three were 13 to 15% off."}, "notes": ["Only a few kinds of bond are examined in naming a mode's motion, so it may also stretch others.", "The lines' areas aren't calculated.", "The k-points can move a metal's low modes far: in our tests a denser mesh raised one by half in one metal, and made a large imaginary one real in another.", "Our tests of these vibrations against measurement had no crystal with a partly filled 4f shell in the core.", "The remaining notes are on the crystal's structure and ground state.", "Tm is calculated as trivalent, with its 4f electrons held in the core, so their moment and levels are left out. Its PAW file is pslibrary's, regenerated with an added f projector that was set by agreement with VASP."], "caution": "Some of these results are doubtful; see the notes after them.", "values": {"lines_allowed_by_symmetry": 18, "strongest_line_cm-1": null, "strongest_line_percent_of_area": null, "strongest_line_efficiency_1e-9_per_cm_per_sr": null, "total_efficiency_1e-9_per_cm_per_sr": null, "lines": [{"frequency_cm-1": 90, "symmetry": "Ag", "kinetic_energy_and_motion": "Tm 100%"}, {"frequency_cm-1": 99, "symmetry": "B2g", "kinetic_energy_and_motion": "Tm 93%"}, {"frequency_cm-1": 105, "symmetry": "B1g", "kinetic_energy_and_motion": "Tm 91%"}, {"frequency_cm-1": 115, "symmetry": "B3g", "kinetic_energy_and_motion": "Tm 76%, Ru 22%"}, {"frequency_cm-1": 121, "symmetry": "Ag", "kinetic_energy_and_motion": "Tm 90%"}, {"frequency_cm-1": 133, "symmetry": "B2g", "kinetic_energy_and_motion": "Tm 99%"}, {"frequency_cm-1": 138, "symmetry": "Ag", "kinetic_energy_and_motion": "Ru 88%"}, {"frequency_cm-1": 153, "symmetry": "B1g", "kinetic_energy_and_motion": "Ru 92%"}, {"frequency_cm-1": 154, "symmetry": "B3g", "kinetic_energy_and_motion": "Ru 72%, Tm 24%"}, {"frequency_cm-1": 166, "symmetry": "B2g", "kinetic_energy_and_motion": "Ru 98%"}, {"frequency_cm-1": 174, "symmetry": "Ag", "kinetic_energy_and_motion": "Ru 94%"}, {"frequency_cm-1": 188, "symmetry": "B2g", "kinetic_energy_and_motion": "Ru 92%"}, {"frequency_cm-1": 260, "symmetry": "Ag", "kinetic_energy_and_motion": "Si 90%; stretches Ru–Si"}, {"frequency_cm-1": 284, "symmetry": "B2g", "kinetic_energy_and_motion": "Si 92%; stretches Ru–Si"}, {"frequency_cm-1": 326, "symmetry": "B3g", "kinetic_energy_and_motion": "Si 94%; stretches Ru–Si"}, {"frequency_cm-1": 334, "symmetry": "B1g", "kinetic_energy_and_motion": "Si 93%; stretches Ru–Si"}, {"frequency_cm-1": 351, "symmetry": "Ag", "kinetic_energy_and_motion": "Si 94%; stretches Ru–Si"}, {"frequency_cm-1": 358, "symmetry": "B2g", "kinetic_energy_and_motion": "Si 98%; stretches Ru–Si"}], "optical_modes_by_where_symmetry_allows_them": {"Raman": "6Ag + 3B1g + 6B2g + 3B3g", "infrared": "5B1u + 2B2u + 5B3u", "neither Raman nor infrared": "3Au"}}, "structure": {"cell": {"a": 6.885, "b": 4.275, "c": 7.028}, "sites": [["Tm", "4c", 0.0129, 0.25, 0.1884], ["Ru", "4c", 0.3458, 0.25, 0.9347], ["Si", "4c", 0.1972, 0.25, 0.6066]], "relaxed_in": "r²SCAN", "starting_structure": "a calculated one from the Materials Project"}, "ground_state": {"method": "r²SCAN", "program": "our DFT code", "energy_above_hull_meV_per_atom": 0, "magnetic_order_without_4f_moments": "none"}, "notes_on_the_results": {"notes": ["In r²SCAN the crystal has no gap, so any laser would be in resonance.", "A separate calculation of its harmonic spectrum, by frozen waves, found no imaginary mode at its own wavevectors.", "The remaining notes are on the crystal's structure and ground state.", "Learned potentials relaxed some other structures of this formula and put them higher, and DFT didn't calculate them, so one may still be lower."]}, "run_times": {"this_property": ["Our DFT code, r²SCAN DFPT Γ-point phonons with their ground state (12 atoms, 400 k-points): 11 min on 16 vCPUs (AMD EPYC)."]}}